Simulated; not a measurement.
{"formula": "Hg3SiS2F6", "space_group": "P-3m1", "property": "orbital make-up of the electronic states", "method": {"name": "r²SCAN+rVV10, with Löwdin's projections of the states", "program": "our DFT code", "known_error": "In our tests on 61 crystals, our DFT code and VASP agreed within 0.05 eV on a centre and 1 point on a share nine times in ten, but another choice of orbitals often changes a share by 10 to 60% of itself, and typically moves a centre by 0.1 eV, or by 0.3 for an early metal's d and 0.7 for a metal's p."}, "notes": ["Our DFT code projects the states on free atoms' orbitals, made orthogonal by Löwdin's method, and our own script averages over energy, so counts and shares are approximate.", "A shell's centre is the mean energy of the middle 80% of its filled states, over all its element's atoms, and its marks are the means around their 10% and 90% points. Its count includes its share of the bonds, so a formally empty shell has one too.", "What a shell has below the lowest energy that is counted, as in the 2s bands of N, O and F, is left out, so its count can be short.", "Energies are from the valence-band top, and states are counted down to −12 eV, or −17 for Hg 5d. A shell may have gaps between its marks, so its centre is a mean and needn't be a level. Weight in a distant band can pull a mark far out, and the centre too.", "The shares of the highest filled and the lowest empty state are means over any states that are degenerate with them. Those within 0.3 eV can differ, since a flatter band nearby can outweigh that state.", "These states are calculated without spin–orbit coupling, which would split Hg 5d.", "The remaining notes are on the crystal's structure and ground state.", "The gap of a halide in r²SCAN+rVV10 is typically 25 to 35% too narrow, by our tests."], "caution": "Some of these results are doubtful; see the notes after them.", "values": {"filled_shells": {"Hg 5d": {"electrons_per_atom": 9.9, "centre_eV": -4.91, "lower_mark_eV": -6.1, "upper_mark_eV": -3.6}, "Si 3p": {"electrons_per_atom": 0.6, "centre_eV": -3.93, "lower_mark_eV": -5.0, "upper_mark_eV": -2.1}, "S 3p": {"electrons_per_atom": 4.6, "centre_eV": -1.82, "lower_mark_eV": -6.1, "upper_mark_eV": -0.3}, "F 2p": {"electrons_per_atom": 5.7, "centre_eV": -1.98, "lower_mark_eV": -4.7, "upper_mark_eV": -0.3}}, "shares_within_0.3_eV_of_the_valence_band_top_percent": {"F 2p": 75, "S 3p": 17, "Hg 5d": 3, "the rest": 5}, "shares_within_0.3_eV_of_the_conduction_band_bottom_percent": {"S 3p": 32, "Hg 5d": 9, "F 2p": 1, "the rest": 57}, "shares_of_the_highest_filled_state_percent": {"F 2p": 75, "S 3p": 10, "Hg 5d": 6, "the rest": 10}, "shares_of_the_lowest_empty_state_percent": {"S 3p": 34, "Hg 5d": 10, "the rest": 56}}, "structure": {"cell": {"a": 7.291, "c": 4.421}, "sites": [["Hg", "3e", 0.5, 0, 0], ["Si", "1b", 0, 0, 0.5], ["S", "2d", "1/3", "2/3", 0.241], ["F", "6i", 0.1104, 0.8896, 0.282]], "relaxed_in": "r²SCAN+rVV10", "starting_structure": "a calculated one from the Materials Project"}, "ground_state": {"method": "r²SCAN+rVV10", "program": "our DFT code", "energy_above_hull_meV_per_atom": 53, "magnetic_order": "none"}, "notes_on_the_results": {"notes": ["The rest of the states lies in shells that aren't named, such as most elements' outer s, or in no orbital, as between the atoms. At the conduction-band bottom it is so large that the named shells are a poor description. Most metals' empty p shells aren't projected on, so their neighbours' counts and shares take in part of that weight.", "The remaining notes are on the crystal's structure and ground state.", "The crystal lies 53 meV per atom above another structure of this formula, one from Alexandria in space group C2/m."]}, "run_times": {"this_property": ["Our DFT code, r²SCAN+rVV10 single point with density of states (12 atoms, 96 k-points, 1,053-point k-mesh for the density of states): 13 s on 16 vCPUs (AMD EPYC)."]}}